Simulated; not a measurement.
{"formula": "Hf2TiNi4Sb4", "space_group": "I-42m", "property": "Seebeck coefficient against doping and temperature", "of": {"carriers": "electrons"}, "method": {"name": "Boltzmann equation at a constant relaxation time, on HSE06's bands with spin–orbit coupling, as our own script fitted them to its levels and r²SCAN's", "program": "The DFT code and BoltzTraP2 26.3.1", "known_error": "In our tests on 16 doped crystals with gaps under 1 eV in r²SCAN, it missed 66 measured coefficients by 20 μV/K in the median, and nine in ten by under 70."}, "notes": ["BoltzTraP2 interpolated the bands from 240 k-points that symmetry leaves distinct, and misses further points near the edges by about 3 meV.", "In an intermetallic compound of a transition metal, HSE06 can make the gap far too wide.", "Each mass is that of one parabolic band with as many electrons and the same conductivity or Seebeck coefficient. Those are of the electrons alone, and count the undoped crystal's own among them.", "The values without an axis are for grains of all orientations side by side.", "While one sign of carrier conducts, the coefficient depends on how the relaxation time changes with energy, and not on its length. The second set of values has scattering in proportion to the density of states, which in doped crystals missed measurements by more, nearly always falling short, and sometimes had the wrong sign.", "Doping only moves the Fermi level in the static crystal's bands, which is crude at 10²¹ per cm³. Phonon drag and polarons are left out, and whether the crystal can be so doped or so heated isn't calculated."], "caution": "Some of these results are doubtful; see the notes after them.", "values": {"net_doping_per_cm3": [1e+18, 1e+19, 1e+20, 1e+21], "seebeck_coefficient_microvolt_per_K": {"300 K": [-551, -354, -168, -53], "600 K": [-623, -447, -255, -102], "900 K": [-118, -442, -311, -141]}, "seebeck_coefficient_with_scattering_by_density_of_states_microvolt_per_K": {"300 K": [-500, -304, -125, -16], "600 K": [-557, -384, -192, -50], "900 K": [-54, -368, -242, -84]}, "seebeck_coefficient_by_axis_microvolt_per_K": {"a": {"300 K": [-566, -369, -183, -61], "600 K": [-624, -468, -274, -115], "900 K": [16, -426, -330, -154]}, "c": {"300 K": [-540, -342, -156, -39], "600 K": [-622, -426, -233, -81], "900 K": [-447, -464, -285, -117]}}, "conductivity_over_relaxation_time_1e18_per_ohm_m_s": {"300 K": [0.039, 0.39, 4.1, 37], "600 K": [0.041, 0.4, 4.0, 36], "900 K": [0.18, 0.42, 3.7, 34]}, "conductivity_over_relaxation_time_by_axis_1e18_per_ohm_m_s": {"a": {"300 K": [0.026, 0.26, 2.9, 34], "600 K": [0.032, 0.31, 3.1, 33], "900 K": [0.19, 0.36, 3.2, 33]}, "c": {"300 K": [0.065, 0.65, 6.4, 43], "600 K": [0.059, 0.58, 5.6, 40], "900 K": [0.16, 0.52, 4.7, 37]}}, "undoped_seebeck_coefficient_microvolt_per_K": {"600 K": 25, "900 K": -10}, "undoped_seebeck_coefficient_with_scattering_by_density_of_states_microvolt_per_K": {"600 K": 100, "900 K": 41}, "undoped_seebeck_coefficient_by_axis_microvolt_per_K": {"a": {"600 K": 264, "900 K": 125}, "c": {"600 K": -703, "900 K": -404}}, "undoped_conductivity_over_relaxation_time_1e18_per_ohm_m_s": {"600 K": 0.0093, "900 K": 0.18}, "undoped_conductivity_over_relaxation_time_by_axis_1e18_per_ohm_m_s": {"a": {"600 K": 0.011, "900 K": 0.2}, "c": {"600 K": 0.0069, "900 K": 0.14}}, "undoped_carriers_of_each_sign_per_cm3": {"600 K": 1.1e+17, "900 K": 2.4e+18}, "fermi_level_above_the_conduction_band_bottom_eV": {"300 K": [-0.1, -0.04, 0.04, 0.22], "600 K": [-0.25, -0.13, 0.0, 0.2], "900 K": [-0.35, -0.25, -0.07, 0.18]}, "conductivity_mass_in_electron_masses": {"300 K": [0.73, 0.72, 0.69, 0.77], "600 K": [0.71, 0.71, 0.71, 0.79], "900 K": [0.75, 0.75, 0.76, 0.83]}, "seebeck_mass_in_electron_masses": {"300 K": [1.6, 1.6, 1.6, 1.8], "600 K": [1.6, 1.6, 1.6, 1.8], "900 K": [1.7, 1.7, 1.7, 1.9]}, "highest_power_factor_over_relaxation_time_1e10_W_per_m_K2_s": {"300 K": 12, "600 K": 37, "900 K": 68}, "doping_at_that_power_factor_per_cm3": {"300 K": 2e+20, "600 K": 8e+20, "900 K": 1e+21}, "seebeck_coefficient_at_that_power_factor_microvolt_per_K": {"300 K": -117, "600 K": -113, "900 K": -141}, "gap_of_these_bands_eV": 0.73}, "structure": {"cell": {"a": 5.988, "c": 11.842}, "sites": [["Hf", "4d", 0, 0.5, 0.25], ["Ti", "2a", 0, 0, 0], ["Ni", "8i", 0.2344, 0.2344, 0.1264], ["Sb", "4c", 0, 0.5, 0], ["Sb", "4e", 0, 0, 0.2637]], "relaxed_in": "r²SCAN", "starting_structure": "a calculated one from the Open Quantum Materials Database"}, "ground_state": {"method": "r²SCAN", "program": "dft", "energy_above_hull_meV_per_atom": 9, "magnetic_order": "none"}, "notes_on_the_results": {"notes": ["The bands are r²SCAN's, corrected by a fit to HSE06's own levels at 47 k-points. Near the edges the fit misses a point that is left out of it by about 8 meV, on average.", "The bands have a gap of 0.73 eV, against a gap of 0.65 eV in r²SCAN with spin–orbit coupling. HSE06 was made self-consistent on a thin k-mesh, which can widen a narrow gap by about 0.05 eV.", "Within 0.3 eV of their bottom, the conduction bands have minima at the zone-boundary point k = (0, 0, 1) (one valley, shared by 3 bands of one spin), at the zone-boundary point k = (0, 0, 1) (one valley, 0.06 eV higher) and at the zone-boundary point k = (0, 0, 1) (one valley, 0.27 eV higher). Here k is in the reciprocal axes of the conventional cell. Valleys with a barrier of under 15 meV between them count as one. Where the coupling parts the spins, a valley that is named for a point may lie beside it.", "The undoped crystal's own electrons and holes change the coefficient by 10 μV/K or more up to 10¹⁸ per cm³ at 600 K and up to 10¹⁹ at 900 K, and the second set's often at heavier doping and lower temperature too. Those values hang on the gap, and on giving electrons and holes the same relaxation time.", "The undoped values hang on the gap, and the coefficient above all on the assumption that electrons and holes have the same relaxation time. At 900 K the two sets disagree even in its sign, so the bands alone don't settle it. At 300 K the gap is too wide for the sums to give them.", "The highest power factor is sought among the dopings of 10¹⁷ to 10²¹ per cm³ that give the coefficient the carriers' own sign, and leave the Fermi level within 0.5 eV of the gap. At 900 K it is still rising at one of those limits.", "The remaining notes are on the crystal's structure and ground state.", "Without spin–orbit coupling, a narrow gap in r²SCAN of a compound of Sb, Te, Hg or Tl can be too wide as well as too narrow."]}, "run_times": {"this_property": ["r²SCAN+SOC single point with band energies, 9 runs (11 atoms, 5×5×5 k-mesh): from 17 s (bands at 10 k-points) to 50 s (bands at 55 k-points) on 16 vCPUs (AMD EPYC), summing to 4.8 min.", "Gaussian-process model of a hybrid's correction to the bands, 4 runs: 2 to 3 s each on 4 vCPUs (Intel Xeon), summing to 10 s.", "HSE06+SOC single point with band energies, 4 runs (11 atoms, 16 k-points, light settings): from 2.9 min (bands at 9 k-points) to 3.4 min (bands at 12 k-points) on 16 vCPUs (AMD EPYC), summing to 13 min.", "BoltzTraP2, band interpolation and Boltzmann transport (11 atoms, 20 bands, 240 irreducible k-points): 12 s on 4 vCPUs (Intel Xeon).", "BoltzTraP2, band interpolation and search for valleys (11 atoms, 20 bands, 240 irreducible k-points): 14 s on 4 vCPUs (Intel Xeon).", "Together these used 4.7 vCPU-hours."]}}